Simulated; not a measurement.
{"formula": "Ac2MgMnS6", "space_group": "P2_1/c", "property": "electric field gradients and quadrupole couplings", "method": {"name": "r²SCAN", "program": "dft", "known_error": "In our tests on 74 crystals, none a known magnet or with a U, 83 quadrupole couplings lay typically 10% from the measured ones, but small ones can be far off, and in four salts with nearly degenerate d orbitals Fe's Mössbauer splittings were mostly 1.6 to 3 times too large."}, "notes": ["The gradients are for atoms at rest. Vzz is the tensor's principal value of largest size. A coupling is the size of eQVzz/h, for the isotope's tabulated quadrupole moment Q (Stone, IAEA, INDC(NDS)-0833, 2021). A site's number counts its element's sites in the structure's order.", "We haven't compared a gradient at Ac with measurement, so the known error doesn't cover it.", "The gradients are those of the magnetic state, whose order, uneven filling of the orbitals or slight distortion can give a site a gradient or an asymmetry that the structure's symmetry forbids. Where it makes a site's atoms differ, the largest is given. An NQR line leaves out the hyperfine field of that order, which would split it.", "The values leave out spin–orbit coupling.", "The remaining notes are on the crystal's structure and ground state.", "r²SCAN can choose the wrong magnetic order, or give one to a crystal that really has none."], "caution": "Some of these results are doubtful; see the notes after them.", "structure": {"cell": {"a": 6.627, "b": 7.015, "c": 11.608, "beta": 124.66}, "sites": [["Mg", "2a", 0, 0, 0], ["Mn", "2d", 0.5, 0, 0.5], ["Ac", "4e", 0.273, 0.0802, 0.75], ["S", "4e", 0.1794, 0.005, 0.2597], ["S", "4e", 0.2476, 0.6889, 0.0409], ["S", "4e", 0.3553, 0.2095, 0.0413]], "relaxed_in": "r²SCAN", "starting_structure": "a calculated one from the Alexandria database"}, "values": {"sites": {"Mg": {"Vzz_1e21_V_per_m2": 0.38, "asymmetry": 0.4, "isotope": "25Mg", "quadrupole_coupling_size_MHz": 1.84, "highest_NQR_line_MHz": 0.537}, "Mn": {"Vzz_1e21_V_per_m2": 1.6, "asymmetry": 0.18, "Vzz_axis": "towards a neighbouring S", "isotope": "55Mn", "quadrupole_coupling_size_MHz": 12.7, "highest_NQR_line_MHz": 3.8}, "Ac": {"Vzz_1e21_V_per_m2": -10.8, "asymmetry": 1.0}, "S1": {"Vzz_1e21_V_per_m2": 8.77, "asymmetry": 0.25, "isotope": "33S", "quadrupole_coupling_size_MHz": 14.7, "highest_NQR_line_MHz": 7.43}, "S2": {"Vzz_1e21_V_per_m2": 8.71, "asymmetry": 0.13, "isotope": "33S", "quadrupole_coupling_size_MHz": 14.6, "highest_NQR_line_MHz": 7.33}, "S3": {"Vzz_1e21_V_per_m2": 9.66, "asymmetry": 0.24, "isotope": "33S", "quadrupole_coupling_size_MHz": 16.2, "highest_NQR_line_MHz": 8.18}}}, "ground_state": {"method": "r²SCAN", "program": "dft", "energy_above_hull_meV_per_atom": 52, "magnetic_order": "ferromagnetic"}, "notes_on_the_results": {"notes": ["By Löwdin's projections, Mn's d orbitals hold 5.35 electrons, and dxy + dx²−y² − (dxz + dyz)/2 − dz² is +0.02, with z along the axis of Vzz. These counts move charge from anions to cations, so they compare only between sites with like neighbours, and to about 0.03 electron. A positive imbalance makes Vzz more positive, but uneven p orbitals, which aren't counted, often outweigh it.", "Where the asymmetry is near 1, Vzz's sign and axis say little.", "The remaining notes are on the crystal's structure and ground state.", "Without a U, the gap in r²SCAN of a compound with moments on an open d shell can be several times too narrow."]}, "run_times": {"this_property": ["r²SCAN single point with electric field gradients (20 atoms, 96 k-points, spin-polarised): 98 s on 16 vCPUs (Intel Xeon).", "r²SCAN single point (20 atoms, 96 k-points, spin-polarised): 85 s on 16 vCPUs (Intel Xeon).", "Together these used 49 vCPU-minutes."]}}